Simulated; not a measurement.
{"formula": "AgCuAl2O4", "space_group": "P-6m2", "property": "Bader charges", "method": {"name": "r²SCAN, with Bader's analysis of the density", "program": "our DFT code", "known_error": "In our tests on over 100 crystals, our DFT code's and VASP's mean charges of an element differed by 0.01 e in the median, and by about 0.3 e at most, in perchlorates, where our DFT code's match a calculation with all the electrons."}, "notes": ["A Bader charge is not an oxidation state: in a salt it's usually smaller, and in an alloy it also counts how the atoms share the space.", "Our own script averages the atoms' charges, and gives any maximum of the density on a bond between two like atoms of a non-metal or metalloid to those atoms.", "The remaining notes are on the crystal's structure and ground state.", "r²SCAN binds monovalent Cu in oxides too weakly against divalent Cu and the metal, by about 0.1 eV for each Cu atom in our test against measurement. So it makes Cu₂O unstable against CuO and Cu, though the real one is stable.", "r²SCAN puts Cu's and Ag's filled d levels too high, so such a compound's gap is typically 0.8 to 1.5 eV too narrow, and can close."], "values": {"mean_charges_e": {"Ag": 0.52, "Cu": 0.57, "Al": 2.59, "O": -1.57}, "mean_basin_volumes_Å3": {"Ag": 16.4, "Cu": 13.3, "Al": 3.2, "O": 11.9}}, "structure": {"cell": {"a": 2.864, "c": 11.775}, "sites": [["Ag", "1a", 0, 0, 0], ["Cu", "1d", "1/3", "2/3", 0.5], ["Al", "2i", "2/3", "1/3", 0.2606], ["O", "2g", 0, 0, 0.1794], ["O", "2h", "1/3", "2/3", 0.3421]], "relaxed_in": "r²SCAN", "starting_structure": "a calculated one from the Open Quantum Materials Database"}, "ground_state": {"method": "r²SCAN", "program": "our DFT code", "energy_above_hull_meV_per_atom": 27, "magnetic_order": "none"}, "run_times": {"this_property": ["Our DFT code, r²SCAN single point with Bader charges (8 atoms, 676 k-points): 10 s on 4 vCPUs (AMD EPYC)."]}}